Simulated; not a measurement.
{"material": "amorphous Zr₄₆Y₂₂Hf₂₁Si₁₁ oxide", "family": "amorphous high-κ oxides", "design": {"base": "Zr", "second": "Hf", "second_percent": 21, "third": "Y", "third_percent": 22, "fourth": "Si", "fourth_percent": 11, "nitrogen": 0}, "nominal_atomic_percent": {"Hf": 7.27, "O": 65.4, "Si": 3.81, "Y": 7.61, "Zr": 15.92}, "method": "One cell of this glass, which learned potentials quenched from the melt and DFT then relaxed. One cell's values scatter about the glass's. Springs kept the hot anions from pairing. So fast a quench leaves more disorder than a real glass has, and the composition may really crystallise or unmix. VASP then calculated the cells in r²SCAN+rVV10 at one k-point, without spin. A cell counts as relaxed if no force is over 0.15 eV/Å. A learned potential proposes how the ions follow a strain or a field, and directions in which it slides are pinned. That can leave one cell's modulus a fifth too high. The moduli are Voigt's averages, an upper bound. Neighbours are counted within 1.32 times the cation's usual distance to its three nearest anions, and their means are over the cations. The mean bond length averages each kind of bond's median. The formation energy is from the elements' crystals and molecules, whose runs had their own cutoff and k-meshes, with no correction. The electrons' responses are plain r²SCAN's. The spectrum is of independent electrons on a finer mesh, with the empty bands raised by HSE06's shift. Tauc's line is fitted where α is 30,000 to 200,000 per cm, and no gap is given where it ends well below the cells' lowest transitions. The index is at 633 nm, from ε∞ in a finite field, with that spectrum's dispersion.", "check_against_measurements": {"summary": "Against measurements on dense films and bulk glasses of oxides and oxynitrides, this method's mean error, and its root-mean-square error in a change, were: density 1% low and 5% (45 cases); Young's modulus 18% low and 21% (29 cases); index 1% high and 3% (34 cases); dielectric constant κ 3% low and 37% (76 cases); Tauc gap 13% low and 23% (31 cases, and 1 with no value). Over amorphous materials of all sorts, they were 1% high and 2% for 50 bond lengths, and 1% high and 13% for 53 coordination numbers. No formation energy or thermal conductivity was compared.", "properties": {"density": {"bar": "met", "least_change_taken_as_resolved": "12%"}, "Young's modulus": {"bar": "missed, with an error in a change of 21% (23% among films), against a bar of 11% and 64% for predicting no change", "least_change_taken_as_resolved": "26%"}, "refractive index": {"bar": "missed, with an error in a change of 4.1% among films, against a bar of 3.5% and 19% for predicting no change", "least_change_taken_as_resolved": "7%"}, "dielectric constant κ": {"bar": "missed, with an error in a change of 37% (45% among films), against a bar of 15% and 90% for predicting no change", "least_change_taken_as_resolved": "57%"}, "Tauc gap": {"bar": "missed, with an error in a change of 23%, against a bar of 9% and 39% for predicting no change", "least_change_taken_as_resolved": "26%"}, "mean bond length": {"bar": "missed, with an error in a change of 2.7% among films, against a bar of 2% and 22% for predicting no change", "least_change_taken_as_resolved": "4%"}, "mean coordination number": {"bar": "missed, with an error in a change of 13% (15% among films), against a bar of 10% and 69% for predicting no change", "least_change_taken_as_resolved": "17%"}}}, "known_limit": "In the comparison with measurements, five of nine films with much La or Zr had a calculated κ of 1.6 to 1.8 times the measured one, though two of LaLuO₃ had a third too little. So a rise in κ that comes from adding either may not be real.", "atoms_in_the_cell": {"Hf": 7, "O": 66, "Si": 4, "Y": 8, "Zr": 16}, "density_g_per_cm3": 6.191, "youngs_modulus_gpa": 147.42, "mean_coordination": 6.514, "mean_bond_length_angstrom": 2.157, "formation_energy_ev_per_atom": -3.671, "static_dielectric_constant": 19.132, "refractive_index": 2.089, "tauc_gap_ev": 5.083, "bulk_modulus_gpa": 123.295, "shear_modulus_gpa": 56.669, "electronic_dielectric_constant": 4.232, "hse06_gap_between_levels_at_gamma_ev": 5.029, "failures": [], "structure_from_the_learned_potential": {"cubic_cell_side_angstrom": 10.728, "positions_angstrom": {"Hf": [[5.088, 0.299, 4.316], [2.434, 7.157, 3.863], [5.886, 3.921, 5.991], [5.623, 3.119, 9.154], [3.059, 8.868, 6.639], [5.79, 0.139, 7.45], [6.088, 1.904, 1.739]], "O": [[8.907, 8.93, 9.634], [1.475, 2.62, 5.052], [6.793, 5.674, 6.799], [4.45, 1.468, 8.421], [9.104, 4.007, 1.485], [3.51, 6.641, 9.658], [8.429, 8.425, 5.555], [2.174, 0.143, 6.978], [7.085, 2.845, 7.723], [3.208, 1.018, 4.862], [0.257, 1.739, 7.413], [3.738, 7.135, 2.287], [10.195, 3.891, 3.828], [9.676, 7.506, 7.459], [9.826, 3.864, 7.144], [3.991, 3.573, 5.114], [4.488, 1.742, 2.86], [1.641, 6.334, 5.899], [6.496, 0.017, 9.421], [10.518, 9.978, 6.849], [1.928, 5.684, 0.825], [2.849, 0.083, 0.756], [9.448, 1.338, 4.808], [1.844, 3.133, 1.71], [1.842, 8.853, 2.395], [5.732, 5.39, 4.475], [9.802, 5.895, 5.489], [10.231, 9.453, 3.854], [8.2, 1.611, 1.12], [1.844, 7.898, 7.947], [4.251, 9.641, 8.495], [10.095, 10.489, 1.004], [0.913, 8.311, 0.228], [1.625, 8.847, 5.158], [4.837, 2.118, 0.139], [0.963, 5.47, 8.918], [4.793, 9.864, 6.025], [8.847, 0.609, 8.46], [4.937, 4.619, 10.226], [7.559, 0.156, 6.346], [1.984, 3.968, 7.13], [1.639, 0.727, 2.823], [4.292, 4.321, 2.311], [7.353, 3.508, 10.387], [6.616, 8.66, 7.659], [9.681, 6.761, 1.022], [5.374, 1.692, 6.018], [4.593, 3.959, 7.578], [6.926, 1.137, 3.527], [0.293, 7.057, 3.403], [1.954, 5.006, 3.739], [6.368, 6.194, 2.112], [6.234, 9.172, 3.989], [7.772, 3.371, 5.337], [4.36, 7.161, 7.315], [6.58, 7.533, 10.487], [4.361, 8.805, 0.151], [6.743, 3.667, 2.702], [8.872, 5.663, 9.214], [8.161, 9.056, 1.853], [2.144, 2.977, 9.833], [4.043, 9.907, 2.957], [10.056, 2.691, 10.177], [3.884, 7.711, 5.015], [0.961, 0.08, 9.377], [6.069, 10.653, 1.112]], "Si": [[0.75, 0.219, 7.835], [5.698, 4.963, 2.908], [8.716, 2.949, 0.321], [2.64, 10.282, 2.295]], "Y": [[8.201, 10.119, 4.142], [0.235, 5.121, 2.137], [0.87, 0.379, 4.887], [7.732, 5.817, 0.366], [0.946, 1.244, 0.479], [5.998, 7.587, 5.657], [5.744, 8.402, 1.939], [10.482, 7.263, 9.489]], "Zr": [[0.594, 3.525, 8.666], [8.569, 9.389, 7.657], [8.161, 10.284, 0.204], [4.543, 0.11, 10.24], [2.864, 2.861, 3.498], [3.301, 2.266, 6.544], [10.436, 7.863, 5.402], [8.719, 5.613, 7.224], [10.348, 8.58, 1.899], [5.183, 7.862, 9.131], [2.64, 6.024, 7.787], [0.72, 4.546, 5.39], [2.716, 7.584, 0.581], [8.768, 1.885, 6.928], [8.553, 2.833, 3.659], [3.213, 4.191, 0.454]]}}, "structure_relaxed_by_dft": {"cubic_cell_side_angstrom": 10.717, "positions_angstrom": {"Hf": [[5.092, 0.313, 4.303], [2.434, 7.145, 3.864], [5.87, 3.918, 5.988], [5.606, 3.119, 9.145], [3.068, 8.856, 6.631], [5.787, 0.15, 7.438], [6.08, 1.915, 1.709]], "O": [[8.89, 8.909, 9.62], [1.472, 2.618, 5.05], [6.77, 5.668, 6.811], [4.431, 1.467, 8.403], [9.101, 4.002, 1.474], [3.499, 6.622, 9.642], [8.419, 8.416, 5.556], [2.18, 0.138, 6.966], [7.073, 2.835, 7.724], [3.204, 1.024, 4.848], [0.262, 1.726, 7.407], [3.735, 7.123, 2.278], [10.176, 3.887, 3.836], [9.661, 7.485, 7.458], [9.831, 3.855, 7.115], [3.993, 3.576, 5.108], [4.493, 1.752, 2.852], [1.644, 6.338, 5.893], [6.486, 0.048, 9.408], [10.515, 9.951, 6.845], [1.919, 5.686, 0.822], [2.846, 0.079, 0.754], [9.442, 1.338, 4.813], [1.831, 3.138, 1.707], [1.846, 8.837, 2.391], [5.726, 5.389, 4.476], [9.793, 5.894, 5.484], [10.232, 9.446, 3.855], [8.208, 1.6, 1.152], [1.84, 7.901, 7.935], [4.254, 9.625, 8.483], [10.086, 10.473, 0.995], [0.905, 8.302, 0.231], [1.636, 8.841, 5.146], [4.801, 2.13, 0.133], [0.957, 5.462, 8.9], [4.792, 9.864, 6.013], [8.848, 0.599, 8.45], [4.954, 4.635, 10.225], [7.552, 0.157, 6.342], [1.984, 3.967, 7.121], [1.633, 0.725, 2.82], [4.287, 4.325, 2.307], [7.316, 3.463, 10.408], [6.602, 8.66, 7.66], [9.66, 6.75, 1.025], [5.372, 1.702, 6.004], [4.572, 3.959, 7.577], [6.922, 1.148, 3.517], [0.301, 7.046, 3.396], [1.954, 4.996, 3.74], [6.365, 6.205, 2.12], [6.227, 9.179, 3.988], [7.759, 3.377, 5.338], [4.346, 7.153, 7.29], [6.583, 7.528, 10.475], [4.362, 8.793, 0.139], [6.735, 3.674, 2.694], [8.858, 5.618, 9.208], [8.154, 9.051, 1.861], [2.143, 2.978, 9.82], [4.045, 9.905, 2.951], [10.04, 2.673, 10.156], [3.892, 7.717, 4.993], [0.989, 0.08, 9.374], [6.054, 10.655, 1.11]], "Si": [[0.758, 0.205, 7.83], [5.691, 4.968, 2.906], [8.709, 2.929, 0.325], [2.636, 10.269, 2.294]], "Y": [[8.199, 10.108, 4.134], [0.236, 5.11, 2.139], [0.872, 0.379, 4.885], [7.722, 5.8, 0.378], [0.946, 1.247, 0.483], [5.997, 7.587, 5.649], [5.734, 8.402, 1.945], [10.464, 7.241, 9.49]], "Zr": [[0.589, 3.517, 8.652], [8.559, 9.367, 7.642], [8.151, 10.266, 0.204], [4.524, 0.105, 10.219], [2.864, 2.864, 3.497], [3.286, 2.266, 6.541], [10.442, 7.861, 5.412], [8.701, 5.596, 7.213], [10.332, 8.564, 1.906], [5.182, 7.84, 9.117], [2.642, 6.008, 7.778], [0.708, 4.54, 5.389], [2.711, 7.58, 0.579], [8.764, 1.881, 6.912], [8.532, 2.829, 3.652], [3.213, 4.192, 0.449]]}}, "run_times": ["melt and quench on the learned potential PET-MAD-S 1.6 (with VASP's single points, to correct its pressure), 6 runs (99 to 101 atoms): 5,598 to 6,666 s each on 4 vCPUs (AMD EPYC).", "r²SCAN+rVV10 relaxation in VASP, 6 runs (99 to 101 atoms): 246 to 522 s each on 16 vCPUs (AMD EPYC, Intel Xeon).", "r²SCAN response to a field in VASP, 4 runs (101 atoms): 1,202 to 2,773 s each on 16 vCPUs (AMD EPYC, Intel Xeon).", "r²SCAN+rVV10 force constants in VASP, 4 runs (101 atoms): 478 to 955 s each on 16 vCPUs (AMD EPYC, Intel Xeon).", "r²SCAN+rVV10 elastic constants in VASP, 6 runs (99 to 101 atoms): 704 to 1,336 s each on 16 vCPUs (AMD EPYC, Intel Xeon).", "HSE06 levels in VASP, 4 runs (101 atoms): 219 to 287 s each on 16 vCPUs (AMD EPYC).", "r²SCAN optical spectrum in VASP, 4 runs (101 atoms): 789 to 971 s each on 16 vCPUs (AMD EPYC)."]}